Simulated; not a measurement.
{"film": "amorphous In–Ga–Zn oxide (In:Ga:Zn = 2:1:1)", "defect": "one added Cl", "series": "Added Cl atoms in amorphous In–Ga–Zn oxide (In:Ga:Zn = 2:1:1), from site to site", "method": "Plane-wave PAW DFT in our DFT code, at the one k-point (¼, ¼, ¼) and at the film's own fixed lattice. r²SCAN found the structures, with the middle of a smooth cutoff at 330 eV in the searches and then at 540 eV. HSE06, DD-PBE0 and HISS are single points at those structures, at 510 eV. DD-PBE0 has 1/ε∞ = 0.267 of exact exchange, by the film's calculated ε∞, and HISS is a double range-separated hybrid. An even number of electrons was relaxed without spin, and then tested for a lower magnetic state in r²SCAN, but not in the hybrids. \"HSE06, relaxed\" is no single point, but has each structure converged again in HSE06. At each charge DFT relaxed starting structures about the site. Where a first round of those gave a form of the wanted sort, with an even number of electrons, a learned potential proposed more. The lowest form of that sort was taken, which needn't be the lowest in the cell. Where hops were searched, it then settled, step by step, into any lower minimum that it reaches with its charge kept, either over less than 0.2 eV or, if that minimum is no hop away, by a way no higher than its lowest hop. The film wasn't annealed about it. Only the ion Cl⁻ was searched, between the film's atoms or in the place of an O that it pushes out. The first starts lay within about 3.5 Å of the chosen O, and were followed wherever they relaxed to. A formation energy has the Fermi level at the same method's conduction edge, counts Cl from ½Cl₂ at rest, and has Kumagai and Oba's correction for a charge's images. The edges are from a 2×2×2 mesh through Γ. Electrons that spread over more than a quarter of the atoms are the band's, and give no value. Atoms' charges and spins, lengths and harmonic wavenumbers are r²SCAN's, the last with all but the defect's own atoms held. A free energy adds the ideal gases, those atoms' modes and an O₂'s spin states, less the chosen O's three modes for each O of the film that those atoms include or replace, and no other change in the film's vibrations or edges. To see whether the glass itself had relaxed, each of r²SCAN's forms was undone and relaxed, which can miss a gain. A form one hop away wasn't, and may include one. It's the end of a hop that was recorded, and others may end lower. In, Ga and Zn count as bonded to O, F or N within 2.65, 2.35 and 2.5 Å, and to Cl within 0.35 more. Two anions are bonded within 2.1 Å, or 2.3 with Cl. A metal's count of O leaves out an added O₂. Its bond to O is broken or made if it passes that length by 0.15 Å on both sides. Coordinates are in Å from the middle of the defect's anions, or from the O that has most of a lone hole, as are a form's distances to the chosen site and to other forms. The film's change leaves out any atom that is added or taken out, with its bonds.", "film's_making": "The film is modelled by 8 cubic, periodic and stoichiometric cells of 171 atoms, with no surface and no hydrogen of their own. A learned potential cooled each from a melt, at 10 K/ps from 1,900 to 700 K, at no pressure. r²SCAN relaxed the cells to zero pressure, though a cube keeps a shear stress of about 1 GPa, and aged them: it put a vacancy (neutral, and +2) or a proton at each O, or a hydride beside each metal atom, relaxed, undid that and relaxed again, and kept any form that was over 0.04 eV lower with no O–O or metal–metal bond. A wider search can still find lower ones. A sputtered or ALD film isn't made so, and its structure may differ.", "known_errors": "At 30 sites of ten such defects in three compositions, r²SCAN's search was repeated with up to twice the starts and other random shakes. Of their 55 forms, 51 kept their energy within 0.05 eV. The other four differed by 0.3 to 0.5 eV (20 to 35% of r²SCAN's mean gap), two each way, so a search can miss a lower form. In cells four times as large, relaxed again in r²SCAN at the lower cutoff and with no new search, 55 formation energies moved by 0.13 eV, and 39 levels by 0.12 (root mean squares; both about 9% of that gap). Those of charged added O, of two holes and of two trapped electrons moved by up to 0.5. At the same structures, 16 r²SCAN levels differed in VASP by 0.04 eV, and 47 formation energies by 0.08 (root mean squares; 3 and 6% of that gap).", "lab_check": "No energy or level of this defect in an amorphous film was compared with a measurement, so those and their trends with composition are unchecked. In crystals, the enthalpies of making ZnCl₂, GaCl₃ and InCl₃ from their metals' oxides and Cl₂, with O₂ given off, were compared with measured ones, at 298 K and with r²SCAN's harmonic modes. HSE06's were 0.06 eV off for each Cl (a root mean square; 25% of these small enthalpies), within our bar of 0.2 eV, r²SCAN's 28%, DD-PBE0's 24% and HISS's 9%. HSE06's changes between metals were off by 12% of the measured changes, within our bar of 50%. None has dispersion, which would lower these open crystals, so errors may cancel there. HSE06's gap of amorphous InGaZnO₄ is 21% under measured ones, and DD-PBE0's and HISS's are 8 to 9% over.", "cell": {"atoms": "In36 Ga18 Zn18 O99", "side_Å": 13.0, "film's_density_g/cm³": 6.1}, "site": "cell 3, site 146, an O that was chosen at random, apart from its cell's others", "cell's_gap_eV": {"r²SCAN": 1.32, "HSE06": 2.39, "DD-PBE0": 3.25, "HISS": 3.36, "HSE06, relaxed": 2.46}, "calculated_static_permittivity_in_the_correction": 13.8, "charges": [{"charge": "−1", "starting_structures": "45", "it_is": "a chloride ion", "its_anions": [{"atom": "Cl", "its_metals_(and_how_many_O_each_has)": "Zn at 2.42 Å (3 O), In at 2.55 Å (5 O), Zn at 2.69 Å (4 O)", "Bader_charge_e": -0.66}], "from_the_chosen_site_Å": 3.81, "film's_change": {"furthest_move": "O by 1.64 Å", "move_over_0.5_Å": "5 O, 2 Zn, 1 Ga and 1 In", "bonds_broken": "3 In–O and 3 Zn–O", "bonds_made": "3 In–O and 3 Zn–O"}, "atoms_within_3.5_Å_xyz": "Cl 0.00 0.00 0.00; Zn -0.50 1.85 -1.48; In -1.35 0.55 2.09; Zn -0.35 -1.00 -2.48; O 0.24 0.74 -2.92; O -2.96 -0.08 0.60; O 1.37 -1.89 -1.92; O 0.59 0.30 2.95; O 0.73 2.88 1.22; Ga 1.57 1.72 2.33; Zn -2.97 -1.44 -0.84; O 3.08 0.67 -1.39; O 0.93 3.03 -1.48", "its_own_atoms'_wavenumbers_cm⁻¹": [258, 183, 138], "formation_energy_eV": {"r²SCAN": -1.02, "HSE06": -0.93, "DD-PBE0": -1.36, "HISS": -1.72, "HSE06, relaxed": -0.97}, "of_which_the_images'_correction_in_r²SCAN_eV": 0.06, "to_add_for_a_free_energy_eV": {"against": "1 bar of Cl₂"}}], "notes": ["At charge −1, this is the form into which it settled while its hops were searched, 0.46 eV under the first search's lowest in r²SCAN."], "note_on_the_runs": "A run of rough relaxations has up to four, with the time of all and the steps of the longest.", "run_times": ["rough r²SCAN relaxations of a search, in our DFT code, 15 runs (171 to 172 atoms): 72 to 2,576 s each on 4 vCPUs (AMD EPYC, AMD EPYC 9755, Intel Xeon).", "relaxations with a learned potential, and not DFT (172 atoms): 8 s on one shared H100.", "r²SCAN relaxation and single point, in our DFT code, 3 runs (171 to 172 atoms): 244 to 283 s each on 8 vCPUs (AMD EPYC, AMD EPYC 9755).", "single points in HSE06, DD-PBE0, HISS, with the search for lower states, in our DFT code, 2 runs (172 atoms): 43 to 60 s each on one H100.", "HSE06 relaxation and single point, in our DFT code, 2 runs (172 atoms): 23 to 25 s each on one H100.", "r²SCAN force constants by finite differences, in our DFT code, 3 runs (171 to 172 atoms): 229 to 756 s each on 8 vCPUs (AMD EPYC, AMD EPYC 9755, Intel Xeon).", "the molecule Cl₂ in each method, with its modes, in our DFT code (2 atoms): 168 s on 8 vCPUs (AMD EPYC).", "rough r²SCAN relaxations of a search, in our DFT code (171 atoms): 52 s on 8 vCPUs (AMD EPYC).", "single points in HSE06, DD-PBE0, HISS, with the search for lower states, in our DFT code (171 atoms): 40 s on one H200.", "HSE06 relaxation and single point, in our DFT code (171 atoms): 24 s on one H200.", "single points in r²SCAN, HSE06, DD-PBE0, HISS, with the search for lower states, in our DFT code (171 atoms): 134 s on one H200.", "single points in HSE06, with the search for lower states, in our DFT code (171 atoms): 36 s on one H200."]}